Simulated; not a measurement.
{"title": "Diffusion of Rh through WC, by W vacancies", "series": ["Guests in WC, on the W site", "Rh in conducting carbides, on a metal's site"], "method": "Plane-wave PAW DFT in our DFT code, in a neutral periodic cell of the ideal crystal, of fixed size, at 0 K, with no zero-point energy or spin–orbit coupling. The learned potential PET-OMat-S 1.0 proposed starting structures, and gives none of the values. r²SCAN relaxed them with quicker settings: a 2×2×2 k-mesh, a smearing of 0.2 eV, coarser grids, larger cores for a host's late metals, and plane waves that fade out around 390 eV. r²SCAN's energies are single points at those structures, on a 6×6×6 mesh (interpolated from a coarser one) with that cutoff at 450 eV and a search for lower electronic and magnetic states, and are extrapolated from a smearing of 0.1 eV to none. PBEsol, RPBE and optB86b-vdW gave single points on the coarse mesh, with spin only where r²SCAN has moments and with those structures stretched to each one's own lattice, and take r²SCAN's correction for the mesh.", "search": "The potential found 24 forms and tried 126 paths between them. r²SCAN then made 15 relaxations, screened the saddles that could matter by single points, and made 5 climbing-image elastic bands, from bent starts. No saddle's vibrations were calculated. The search allows one vacancy, within 5.2 Å of the guest, and at most one host atom on a wrong site, so it leaves out clusters of vacancies. This is diffusion through the perfect lattice, while in a real film grain boundaries are often much faster.", "definitions": "The migration barrier is the highest saddle of the lowest path found on which the guest can travel without end, over the defect's lowest form. The pair has to travel as a whole, so the vacancy must also get round the guest, or leave it and come back. A binding energy is positive where the two attract. The activation energies are the highest saddle over the lone guest on its site, with and without the cost of making the vacancy, and hold at low temperature while few guests are paired. But where a vacancy costs less than the binding energy, most guests on these sites are paired in equilibrium, so the one with equilibrium vacancies counts from the pair, and equals the migration barrier. Clusters aren't allowed for. A guest that prefers another sort of site has to pay that difference too. A removed host atom goes to a reservoir at either of two limits. Each is where the host meets that pure element (body-centred cubic W; diamond) or, if that comes first, where the other element's vacancies cost nothing. Each method has its own limits, which are named as in r²SCAN. These are outer bounds, which ignore antisites, the host's other compounds and any that the guest would form. A relaxation volume is by how much the defect would swell the crystal at a fixed shape (which the bulk modulus also assumes), and directions are on the conventional cell's three axes.", "known_errors": "Against measurements, the main method's activation energies with equilibrium vacancies, taken at a pure element's chemical potential or midway between the two and not at these records' narrower limits, were 51% off on average (2.25 eV, and at worst 101% too high, for Mo in MoSi₂) for 10 cases in TiC, ZrC, NbC, NiAl, MoSi₂, TiSi₂, CoSi₂ and TiN, and 9 were too high. That misses our mark for the values. The other functionals erred alike. The cell's size and the search's limits explain a part. The rest, which wasn't tested, is probably that real samples are off stoichiometry, and diffuse by clusters of defects or along boundaries. So diffusion in a real film may be many decades faster. The barrier wasn't checked apart from the other terms. In tests, a final mesh 1.6 times as dense moved 9 barriers by 0.01 eV on average (0.4% of their size, and 0.03 eV at most), and 21 vacancies' formation energies by 0.03 eV on average (1.4% of their size, and 0.13 eV at most). Cells of twice the size moved 14 barriers by 0.09 eV on average (3.0% of their size, and 0.39 eV at most), and 12 vacancies' formation energies by 0.07 eV on average (2.3% of their size, and 0.29 eV at most). VASP in our DFT code's place moved 7 barriers by 0.01 eV on average (0.3% of their size, and 0.02 eV at most), and 4 vacancies' formation energies by 0.01 eV on average (0.3% of their size, and 0.02 eV at most). The search can miss a lower path or form. Of 53 routes that a test searched again, twice as hard and with other potentials, 4 ended with a saddle or a resting form over 0.1 eV lower, and 2 with one that much higher, by up to 23% of the barrier. Binding energies are less sure in proportion. The denser mesh moved 7 of them by 0.03 eV on average (9% of their size, and 0.06 eV at most), and the larger cells moved 10 by 0.04 eV (10%, and 0.14 eV at most).", "host": {"name": "WC", "structure": "WC type", "space_group": "P-6m2 (187)", "r²SCAN lattice constants, Å": [2.913, 2.913, 2.836], "r²SCAN bulk modulus, GPa": 404, "supercell": "128 sites, at least 11.34 Å from their images", "formation energy, eV per atom": {"r²SCAN": -0.23, "PBEsol": -0.25, "RPBE": -0.2, "optB86b-vdW": -0.25}, "r²SCAN mean Bader charges, e": {"W": 1.49, "C": -1.49}, "r²SCAN chemical potentials, in eV from the pure elements'": {"W-rich": {"W": 0.0, "C": -0.46}, "C-rich": {"W": -0.46, "C": 0.0}}}, "values": {"migration barrier, eV": {"r²SCAN": 3.96, "PBEsol": 4.06, "RPBE": 3.84, "optB86b-vdW": 3.96}, "vacancy's formation energy, eV": {"against pure W": {"r²SCAN": 6.5, "PBEsol": 6.75, "RPBE": 6.06, "optB86b-vdW": 6.54}, "W-rich": {"r²SCAN": 6.5, "PBEsol": 6.75, "RPBE": 6.06, "optB86b-vdW": 6.54}, "C-rich": {"r²SCAN": 6.04, "PBEsol": 6.26, "RPBE": 5.66, "optB86b-vdW": 6.05}}, "activation energy with equilibrium vacancies, eV": {"W-rich": {"r²SCAN": 9.82, "PBEsol": 10.19, "RPBE": 9.28, "optB86b-vdW": 9.87}, "C-rich": {"r²SCAN": 9.36, "PBEsol": 9.7, "RPBE": 8.87, "optB86b-vdW": 9.38}}, "binding energy of the lowest pair, eV": {"r²SCAN": 0.64, "PBEsol": 0.62, "RPBE": 0.62, "optB86b-vdW": 0.63}, "activation energy at a fixed concentration of vacancies, eV": {"r²SCAN": 3.32, "PBEsol": 3.44, "RPBE": 3.21, "optB86b-vdW": 3.33}, "r²SCAN binding energy of a pair 5.05 Å apart, partly with the quicker settings, eV": 0.15, "the path's highest hop that moves the guest": {"in which": "the guest moves 2.96 Å", "its top over the lowest pair, eV": {"r²SCAN": 3.73, "PBEsol": 3.83, "RPBE": 3.53, "optB86b-vdW": 3.7}}, "directions": "That barrier is for travel within the (0 0 1) plane or any equivalent. A vacancy that goes further than 5.2 Å from the guest wasn't tried, and might open more directions at that barrier.", "migration barrier in all three dimensions (an upper bound), eV": {"r²SCAN": 4.35, "PBEsol": 4.36, "RPBE": 4.15, "optB86b-vdW": 4.25}, "agreement": "r²SCAN, PBEsol, RPBE and optB86b-vdW put the migration barrier from 3.84 to 4.06 eV, a spread of 6% of r²SCAN's value."}, "rates": {"about": "Each is log₁₀ of a rate in s⁻¹, as ν exp(−E/kT) with that functional's energy. ν is 3.5 THz, the frequency in a sine-shaped well of the limiting hop's r²SCAN height, length and mass. That leaves out the entropy and the number of equivalent hops, which can add two or more decades, and an error of 0.1 eV is 0.75 decades at 400 °C.", "one pair's passages over the highest saddle": {"100 °C": {"r²SCAN": -41.0, "PBEsol": -42.3, "RPBE": -39.3, "optB86b-vdW": -41.0}, "400 °C": {"r²SCAN": -17.1, "PBEsol": -17.9, "RPBE": -16.2, "optB86b-vdW": -17.1}, "800 °C": {"r²SCAN": -6.1, "PBEsol": -6.5, "RPBE": -5.5, "optB86b-vdW": -6.1}}}, "the lowest form, in r²SCAN": {"form": "The guest is on a site of W, 0.07 Å from its centre. Empty site: W (2.8 Å from the guest).", "guest's nearest atoms' distances, Å": {"C": [2.22, 2.22, 2.22, 2.27, 2.27, 2.28]}, "guest's Bader charge, e": 0.33, "guest's Bader volume, Å³": 13.5, "guest's moment, μB": 0.0, "relaxation volume, Å³": -3.0, "atoms around the guest (x y z from it, Å)": "C -1.56 -0.90 1.29; C 0.00 1.80 1.29; C 1.56 -0.90 1.29; C 0.00 1.71 -1.49; C -1.48 -0.86 -1.49; C 1.49 -0.86 -1.50; W -1.44 2.53 -0.07; W -2.91 -0.02 -0.07; W 1.44 2.52 -0.07; W -1.47 -2.51 -0.07; W 2.91 -0.02 -0.07; W 1.47 -2.51 -0.07; W 0.00 0.00 -2.92"}, "the highest saddle, in r²SCAN": {"on a hop in which": "an atom of W moves 2.79 Å", "that atom's nearest atoms' distances, Å": {"C": [1.95, 1.95, 2.45, 2.45, 2.46, 2.46], "W": [2.47]}, "guest's nearest atoms' distances, Å": {"C": [2.2, 2.2, 2.2, 2.2, 2.27, 2.27], "W": [2.82, 2.82, 2.84, 2.84]}, "guest's Bader charge, e": 0.34, "guest's Bader volume, Å³": 13.2, "guest's moment, μB": 0.0, "relaxation volume, Å³": -0.5, "atoms around the guest (x y z from it, Å)": "C 0.10 1.69 1.42; C 0.10 1.69 -1.42; C -1.41 -0.93 1.42; C -1.41 -0.93 -1.42; C 1.46 -0.84 -1.51; C 1.46 -0.84 1.51; W -1.35 2.48 0.00; W -2.82 -0.07 0.00; W 0.08 -0.05 2.84; W 0.08 -0.05 -2.84; W 1.58 2.43 0.00; W -1.32 -2.58 0.00; W 2.52 -1.46 0.00"}, "path": {"about": "Energies here are r²SCAN's with the quicker settings, over form A, which is the lowest with the final ones. These hops can be repeated without end, and each round advances the guest by 2.52 Å along [1 -1 0] on average.", "forms": {"A": {"energy, eV": 0.0, "form": "The guest is on a site of W, 0.07 Å from its centre. Empty site: W (2.8 Å from the guest)."}, "B": {"energy, eV": 0.29, "form": "The guest is on a site of W, 0.03 Å from its centre. Empty site: W (2.9 Å from the guest)."}, "C": {"energy, eV": 3.5, "form": "The guest is on a site of W, 0.29 Å from its centre. Empty or shared sites: W (3.2 Å from the guest), W (3.2 Å from the guest). An atom of W (2.5 Å from the guest) lies off the sites, 1.98 Å from an atom of C."}}, "hops": [{"from": "B", "to": "C", "in which": "an atom of W moves 1.54 Å", "top, eV": 3.52}, {"from": "C", "to": "B", "in which": "an atom of W moves 1.54 Å", "top, eV": 3.52}, {"from": "B", "to": "B", "in which": "an atom of W moves 2.79 Å", "top, eV": 3.9}, {"from": "B", "to": "B", "in which": "the guest moves 2.96 Å", "top, eV": 3.73}]}, "run_times": ["r²SCAN relaxation of the perfect supercell, in our DFT code (128 atoms): 47 s on 16 vCPUs (AMD EPYC).", "r²SCAN single points at the full cutoff, on the fine mesh with a search for lower electronic states, and on the coarse mesh, in our DFT code, 2 runs (127 to 128 atoms): 473 to 493 s each on 16 vCPUs (AMD EPYC).", "single points in PBEsol, RPBE, optB86b-vdW, in our DFT code, 2 runs (127 to 128 atoms): 100 to 138 s each on 8 vCPUs (AMD EPYC).", "relaxations of a reference crystal or molecule in each functional, in our DFT code, 8 runs (1 to 8 atoms): 5 to 17 s each on 8 vCPUs (AMD EPYC).", "a search for forms and paths with the learned potential PET-OMat-S 1.0, which only proposes structures (127 atoms): 1,882 s on 8 vCPUs (AMD EPYC).", "a stretch of the search for the lowest path, which is many r²SCAN relaxations and elastic bands, in our DFT code (127 atoms): 128 s on one H100.", "r²SCAN single points at the full cutoff, on the fine mesh with a search for lower electronic states, and on the coarse mesh, in our DFT code, 5 runs (127 to 128 atoms): 30 to 36 s each on one H100.", "single points in PBEsol, RPBE, optB86b-vdW, in our DFT code, 2 runs (127 to 128 atoms): 10 to 28 s each on one H100.", "a search for single sites' forms with the learned potential PET-OMat-S 1.0, which only proposes structures, 2 runs (127 to 128 atoms): 59 to 351 s each on 4 vCPUs (AMD EPYC, Intel Xeon).", "r²SCAN relaxations of one site, in our DFT code, 2 runs (127 to 128 atoms): 47 to 214 s each on 8 vCPUs (AMD EPYC, AMD EPYC 9755)."]}